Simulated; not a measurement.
{"formula": "Sc4IrAu2", "space_group": "R-3m", "property": "Bader charges", "method": {"name": "r²SCAN, with Bader's analysis of the density", "program": "our DFT code", "known_error": "In our tests on over 100 crystals, our DFT code's and VASP's mean charges of an element differed by 0.01 e in the median, and by about 0.3 e at most, in perchlorates, where our DFT code's match a calculation with all the electrons."}, "notes": ["A Bader charge is not an oxidation state: in a salt it's usually smaller, and in an alloy it also counts how the atoms share the space.", "Our own script averages the atoms' charges, and gives any maximum of the density on a bond between two like atoms of a non-metal or metalloid to those atoms.", "Electrons between the atoms, as in an electride, count as an atom's unless the density has a maximum there.", "The values leave out spin–orbit coupling."], "values": {"mean_charges_e": {"Sc": 1.6, "Ir": -2.01, "Au": -2.19}, "mean_basin_volumes_Å3": {"Sc": 11.8, "Ir": 27.1, "Au": 34.2}}, "structure": {"cell": {"a": 4.656, "c": 22.795}, "sites": [["Sc", "6c", 0, 0, 0.124], ["Sc", "6c", 0, 0, 0.3742], ["Ir", "3a", 0, 0, 0], ["Au", "6c", 0, 0, 0.2491]], "relaxed_in": "r²SCAN", "starting_structure": "a calculated one from the Alexandria database"}, "ground_state": {"method": "r²SCAN", "program": "our DFT code", "energy_above_hull_meV_per_atom": 90, "magnetic_order": "none"}, "run_times": {"this_property": ["Our DFT code, r²SCAN single point with Bader charges (7 atoms, 784 k-points): 37 s on 4 vCPUs (Intel Xeon)."]}}